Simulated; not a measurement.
{"material": "amorphous Tb₀.₆Sc₀.₄O₁.₅ on 4H-SiC", "family": "amorphous insulators on GaN and silicon carbide", "design": {"channel": "4H-SiC", "host": "Tb", "guest": "Sc", "share": 0.4, "nitrogen": 0}, "what": "band alignment of amorphous Tb₀.₆Sc₀.₄O₁.₅ on 4H-SiC(0001)", "method": "The line-up is the mean of 10 stacks in r²SCAN, and the insulator's edges are the median of 6 vibrating cells in dielectric-dependent PBE0. All were quenched with the learned potential PET-MAD. The channel's edges are HSE06's, with spin–orbit coupling. The code is our DFT code, but for the channel's lattice and spin–orbit shift and the permittivity, which are VASP's. The interfaces are abrupt, with no interlayer. A stack has a gap if r²SCAN gives it over 0.3 eV at its one k-point. The others are averaged in, and the barriers are unsound if they are the majority. The optical permittivity is from r²SCAN in VASP.", "check_against_measurements": {"summary": "Barriers for holes were compared with 18 photoemission values from three groups, mostly of simple oxides on GaN. A change of insulator within one group's values was 0.63 eV off, against 1.03 eV for predicting no change, but among the metal oxides alone it was hardly better than predicting no change. Barriers for electrons failed the same check (1.6 eV off, no better than no change), and oxynitrides, the interface's own dipole and the other properties are unchecked.", "properties": {"barrier for holes": {"bar": "missed, with an error in a change of 0.63 eV, where 0.5 was allowed and predicting no change gives 1.03", "least_change_taken_as_resolved": "0.65 eV"}}, "failed": {"barrier for electrons": "an error in a change of 1.63 eV, against a bar of 0.50 and 1.60 for predicting no change"}}, "known_limit": "Against 12 measured cases on GaN and SiC, ten of this method's conduction edges were within about 0.8 eV, as often high as low. MgO's was about 3 eV too low, and that of an oxide of Al and Ti 1.5 eV too high. So a change in the barrier for electrons between insulators was no better than predicting none. Where our DFT code holds a lanthanide's 4f shell in the core, it uses pslibrary's PAW files with an added f projector. That projector was set by agreement with VASP, so a repeat in VASP isn't wholly independent.", "caveats": ["The learned potential treated Tb as Y. DFT has Tb with its 4f shell in the core, so the edges leave out any 4f levels.", "By our own rule, a cell is partly crystallised if its cations' strongest Bragg peak is over half a perfect crystal's. Glassy ones have 0.15 to 0.4 of it, and some lie between.", "The hybrid's gaps of these glasses can miss those of real films by about 2 eV either way. Silica's is 9.9 eV against a measured 8.9 (Afanas'ev and Stesmans, 2000), and MgO's barriers on GaN are 2.3 eV for holes and 0.1 for electrons, against a measured 1.2 and 2.8 (Supardan and colleagues, 2019)."], "percent_of_stacks_with_a_gap": 100.0, "channel_gap_ev": 3.137, "values": {"electron_barrier_ev": 0.234, "hole_barrier_ev": 2.307, "insulator_gap_ev": 5.679, "density_g_cm3": 6.415, "optical_permittivity": 3.95}, "standard_errors_of_sampling": {"electron_barrier_ev": 0.124, "hole_barrier_ev": 0.096, "insulator_gap_ev": 0.084, "density_g_cm3": 0.063, "optical_permittivity": 0.03}, "partly_crystallised_but_counted_with_the_rest": {"stacks": "4 of 10", "cells_of_the_glass": "1 of 6"}, "definitions": "The barrier for holes is the channel's valence edge less the insulator's, and that for electrons is the insulator's conduction edge less the channel's. By our own rule, the glass's valence edge passes over one filled level for every 20 anions, which in oxides usually puts it 0.2 to 0.7 eV under the highest, and with nitrogen can put it further. Its conduction edge passes over up to as many empty levels that are spread over fewer than ten atoms.", "run_times": ["r²SCAN and HSE06 on the channel's crystal in our DFT code (8 atoms): 8 s on 16 vCPUs (Intel Xeon).", "melt, quench and vibrations of the glass with PET-MAD, 6 runs (100 atoms): 1,841 to 5,750 s each on 4 vCPUs (AMD EPYC).", "r²SCAN relaxation of the glass in our DFT code, 6 runs (100 atoms): 122 to 673 s each on 16 vCPUs (AMD EPYC, Intel Xeon).", "levels of the glass in our DFT code, once with HSE06 and twice with dielectric-dependent PBE0, 6 runs (100 atoms): 209 to 408 s each on 16 vCPUs (AMD EPYC, Intel Xeon).", "melt and quench of the insulator on the channel with PET-MAD, 10 runs (275 atoms): 703 to 1,773 s each on 16 vCPUs (AMD EPYC, Intel Xeon).", "r²SCAN relaxation of the stack in our DFT code, 10 runs (371 atoms): 225 to 680 s each on 16 vCPUs (AMD EPYC, Intel Xeon)."]}